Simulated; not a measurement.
{"formula": "C14H17ClO3S", "space_group": "P2_1", "property": "orbital make-up of the electronic states", "method": {"name": "r²SCAN+rVV10, with Löwdin's projections of the states", "program": "our DFT code", "known_error": "In our tests on 61 crystals, our DFT code and VASP agreed within 0.05 eV on a centre and 1 point on a share nine times in ten, but another choice of orbitals often changes a share by 10 to 60% of itself, and typically moves a centre by 0.1 eV, or by 0.3 for an early metal's d and 0.7 for a metal's p."}, "notes": ["Our DFT code projects the states on free atoms' orbitals, made orthogonal by Löwdin's method, and our own script averages over energy, so counts and shares are approximate.", "A shell's centre is the mean energy of the middle 80% of its filled states, over all its element's atoms, and its marks are the means around their 10% and 90% points. Its count includes its share of the bonds, so a formally empty shell has one too.", "What a shell has below the lowest energy that is counted, as in the 2s bands of N, O and F, is left out, so its count can be short.", "Energies are from the valence-band top, and states are counted down to −12 eV. A shell may have gaps between its marks, so its centre is a mean and needn't be a level. Weight in a distant band can pull a mark far out, and the centre too.", "The shares of the highest filled and the lowest empty state are means over any states that are degenerate with them. Those within 0.3 eV can differ, since a flatter band nearby can outweigh that state.", "The rest of the states lies in shells that aren't named, such as most elements' outer s, or in no orbital, as between the atoms.", "The remaining notes are on the crystal's structure and ground state.", "In a crystal of molecules, the gap in r²SCAN+rVV10 was typically 35 to 45% narrower than by G₀W₀ in our tests."], "values": {"filled_shells": {"C 2p": {"electrons_per_atom": 2.8, "centre_eV": -4.84, "lower_mark_eV": -9.1, "upper_mark_eV": -1.4}, "H 1s": {"electrons_per_atom": 0.7, "centre_eV": -5.38, "lower_mark_eV": -10.0, "upper_mark_eV": -2.4}, "O 2p": {"electrons_per_atom": 4.6, "centre_eV": -3.98, "lower_mark_eV": -8.6, "upper_mark_eV": -1.1}, "S 3p": {"electrons_per_atom": 4.0, "centre_eV": -1.99, "lower_mark_eV": -6.3, "upper_mark_eV": -0.1}, "Cl 3p": {"electrons_per_atom": 5.2, "centre_eV": -2.54, "lower_mark_eV": -5.7, "upper_mark_eV": -1.2}}, "shares_within_0.3_eV_of_the_valence_band_top_percent": {"S 3p": 80, "C 2p": 12, "O 2p": 3, "H 1s": 1, "the rest": 3}, "shares_within_0.3_eV_of_the_conduction_band_bottom_percent": {"C 2p": 70, "S 3p": 9, "O 2p": 8, "H 1s": 2, "the rest": 11}, "shares_of_the_highest_filled_state_percent": {"S 3p": 80, "C 2p": 12, "O 2p": 4, "H 1s": 1, "the rest": 3}, "shares_of_the_lowest_empty_state_percent": {"C 2p": 67, "S 3p": 10, "O 2p": 9, "H 1s": 3, "the rest": 11}}, "structure": {"cell": {"a": 6.767, "b": 8.225, "c": 12.719, "beta": 98.34}, "sites": [["C", "2a", 0.0141, 0, 0.4111], ["C", "2a", 0.0292, 0.0223, 0.9209], ["C", "2a", 0.0247, 0.4247, 0.4962], ["C", "2a", 0.1406, 0.5675, 0.6591], ["C", "2a", 0.183, 0.9317, -0.0018], ["C", "2a", 0.2194, 0.4178, 0.4733], ["C", "2a", 0.2517, 0.0505, 0.0884], ["C", "2a", 0.3366, 0.5594, 0.6369], ["C", "2a", 0.3615, 0.8194, 0.2222], ["C", "2a", 0.375, 0.4856, 0.5429], ["C", "2a", 0.3885, 0.0931, 0.7219], ["C", "2a", 0.3941, 0.4483, 0.8704], ["C", "2a", 0.4122, 0.9817, 0.1738], ["C", "2a", 0.4897, 0.1963, 0.8117], ["H", "2a", 0.0958, 0.8717, 0.5585], ["H", "2a", 0.0989, 0.5529, 0.0402], ["H", "2a", 0.0953, 0.1298, 0.8904], ["H", "2a", 0.1104, 0.6279, 0.7307], ["H", "2a", 0.1102, 0.8262, 0.0287], ["H", "2a", 0.1651, 0.0094, 0.3927], ["H", "2a", 0.1225, 0.0861, 0.1255], ["H", "2a", 0.2072, 0.7833, 0.1961], ["H", "2a", 0.2505, 0.3588, 0.4013], ["H", "2a", 0.2853, 0.0068, 0.7495], ["H", "2a", 0.3091, 0.1698, 0.6593], ["H", "2a", 0.31, 0.1604, 0.0551], ["H", "2a", 0.3293, 0.7722, 0.924], ["H", "2a", 0.3817, 0.8263, 0.3087], ["H", "2a", 0.4448, 0.6208, 0.1216], ["H", "2a", 0.5033, 0.0241, 0.6892], ["H", "2a", 0.5264, 0.4816, 0.5244], ["O", "2a", 0.2927, 0.5458, 0.9105], ["O", "2a", 0.337, 0.295, 0.8535], ["O", "2a", 0.3512, 0.882, 0.9523], ["S", "2a", 0.4659, 0.1462, 0.2735], ["Cl", "2a", 0.0661, 0.402, 0.193]], "relaxed_in": "r²SCAN+rVV10", "starting_structure": "a measured one from the Crystallography Open Database"}, "ground_state": {"method": "r²SCAN+rVV10", "program": "our DFT code", "energy_above_hull_meV_per_atom": 167, "magnetic_order": "none"}, "run_times": {"this_property": ["Our DFT code, r²SCAN+rVV10 single point with density of states (72 atoms, 36 k-points, 315-point k-mesh for the density of states): 3.5 min on 16 vCPUs (AMD EPYC)."]}}